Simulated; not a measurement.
{"formula": "Ba2Ag3InBi4", "space_group": "P-4m2", "property": "plasma frequency and Fermi velocity", "method": {"name": "r²SCAN+rVV10", "program": "The DFT code and BoltzTraP2 26.3.1", "known_error": "In our tests on 28 metals, its plasma frequencies missed the measured ones by 13% in the median and were mostly too high, most of all in the magnets Fe and FeSn, at 1.7 and 2.6 times the measured."}, "notes": ["BoltzTraP2 interpolated the bands from 455 irreducible k-points. The sums over the Fermi surface are at 300 K, without spin–orbit coupling. The plasma frequency is Drude's, unscreened. All electrons are taken to have one mean free path λ, which isn't calculated. Correlations that make electrons heavier are left out."], "values": {"plasma_frequency_eV": 4.13, "rms_fermi_velocity_1e5_m_per_s": 9.34, "resistivity_times_mean_free_path_1e-16_ohm_m2": 28.2, "lowest_plasma_frequency_eV": 0.48, "highest_plasma_frequency_eV": 5.05, "resistivity_times_mean_free_path_along_best_axis_1e-16_ohm_m2": 19.0, "resistivity_times_mean_free_path_along_worst_axis_1e-16_ohm_m2": 997}, "structure": {"cell": {"a": 5.084, "c": 11.666}, "sites": [["Ba", "2g", 0, 0.5, 0.2552], ["Ag", "1a", 0, 0, 0], ["Ag", "2g", 0, 0.5, 0.6237], ["In", "1b", 0.5, 0.5, 0], ["Bi", "1c", 0.5, 0.5, 0.5], ["Bi", "1d", 0, 0, 0.5], ["Bi", "2g", 0, 0.5, 0.8639]], "relaxed_in": "r²SCAN+rVV10", "starting_structure": "a calculated one from the Alexandria database"}, "ground_state": {"method": "r²SCAN+rVV10", "program": "dft", "energy_above_hull_meV_per_atom": 52, "magnetic_order": "none"}, "notes_on_the_results": {"notes": ["The plasma frequency is 5.05 eV in the ab plane and 0.48 along c, with a root mean square of 4.13. On their own k-mesh, these sums have 0.23 states per eV and atom at the Fermi level.", "The resistivity times λ is 19.0 × 10⁻¹⁶ Ω m² in the ab plane and 997 along c, with a harmonic mean of 28.2."]}, "run_times": {"this_property": ["r²SCAN+rVV10 single point with band energies, 7 runs (10 atoms, 144 k-points): from 7 s (bands at 40 k-points) to 84 s (bands at 320 k-points) on 16 vCPUs, summing to 4.5 min.", "BoltzTraP2, band interpolation and Boltzmann transport, 4 runs (10 atoms, 5 bands): from 5 s (40 irreducible k-points) to 6 s (455 irreducible k-points) on 4 vCPUs (Intel Xeon), summing to 22 s.", "Together these used 73 vCPU-minutes."]}}